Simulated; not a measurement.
{"formula": "Mg2Pd4Pt2B", "space_group": "I4/mmm", "property": "optical response and colour of a metal", "method": {"name": "r²SCAN", "program": "dft", "known_error": "In our tests on 21 metals, its reflectance near 633 nm missed the measured one by 4 percentage points in the median, but by 19 to 28 in copper, TiN and AuAl₂, and in an earlier test by 38 in VN."}, "notes": ["The spectrum is that of independent particles, without local fields or spin–orbit coupling. The free electrons' damping isn't calculated, but taken as 0.1 eV. The transitions between bands are smeared by 0.1 eV, and their lifetimes, which would smooth peaks and dips, are left out.", "A reflectance is a flat surface's at normal incidence, and the colour is that of its mirror reflection in daylight. They and ε are means over polarisations. The film is free-standing and has that mean ε, and the sunlight is AM1.5G. The sphere is far smaller than the wavelength, and a value for a range is a mean over photon energy.", "The lowest plasmon is taken as the first energy at which ε₁ rises through zero with an ε₂ under 2, or under 5 if that zero is sharp."], "structure": {"cell": {"a": 5.733, "c": 7.978}, "sites": [["Mg", "4d", 0, 0.5, 0.25], ["Pd", "8h", 0.257, 0.257, 0], ["Pt", "4e", 0, 0, 0.2569], ["B", "2a", 0, 0, 0]], "relaxed_in": "r²SCAN", "starting_structure": "a calculated one from the Alexandria database"}, "values": {"unscreened_plasma_energy_of_free_electrons_eV": 4.23, "least_unscreened_plasma_energy_over_polarisations_eV": 4.09, "polarisation_of_plasmon_and_onset": "none, as they are those of the mean ε", "lowest_plasmon_eV": null, "interband_onset_eV": null, "reflectance_percent": {"450 nm": 58, "550 nm": 63, "633 nm": 67, "650 nm": 67}, "permittivity_at_633_nm": {"ε1": -11, "ε2": 23}, "interband_ε2": {"0.5 eV": 49, "0.75 eV": 31, "1 eV": 31, "1.25 eV": 33, "1.5 eV": 47, "2 eV": 21, "3 eV": 10, "5 eV": 5.6}, "plasmonic_quality_−ε1/ε2_at_633_nm": 0.49, "colour_CIELAB": {"L*": 83, "a*": 1, "b*": 5, "C*": 5}, "sunlight_absorbed_by_an_opaque_piece_percent": 37, "daylight_through_a_10_nm_film_percent": 23, "width_of_hyperbolic_range_eV": 0.0, "absorption_of_a_small_sphere_in_water_um2_per_um3": {"400 to 700 nm": 18, "700 to 1350 nm": 3.6}, "mean_interband_ε2_from_800_to_2500_nm": 36}, "ground_state": {"method": "r²SCAN", "program": "dft", "energy_above_hull_meV_per_atom": 0, "magnetic_order": "none"}, "notes_on_the_results": {"notes": ["The free electrons' plasma energy is 4.23 eV (4.1 across c and 4.5 along c). The mean ε₁ first rises through zero at 0.87 eV, but with an ε₂ of 32 that is too damped to count as a plasmon. The mean ε has no plasmon up to 24 eV.", "Up to 8 eV, the mean ε₂ of the transitions between bands has a local peak of 47 at 1.5 eV. It is already over 1 at 0.3 eV, the lowest energy that is looked at, so no onset is given.", "The absorption of a small sphere of it in water has no strong, clear peak between 0.5 and 5 eV, but rises to 72 μm² per μm³ by 5 eV. The sphere's plasmon needs ε₁ near −3.5 and a small ε₂.", "From 5.49 eV to 6.32 eV, ε₁ is negative for one polarisation and positive for another, and that is the widest of several such stretches. But to count as hyperbolic it has to be larger in size than ε₂ in both, and no such range is 0.05 eV wide. Within that stretch it comes nearest at 5.88 eV, where ε is 0.34 + 4.5i across c and −0.49 + 4.2i along c."]}, "run_times": {"this_property": ["r²SCAN single point with independent-particle optics (9 atoms, 8×8×8 k-mesh, 137 bands, k·p interpolation between the k-points): 2.2 min on 4 vCPUs (AMD EPYC)."]}}